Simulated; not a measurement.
{"formula": "CeAc2UO8", "space_group": "P2/m", "property": "refractive index and optical absorption", "method": {"name": "r²SCAN by independent particles, moved to HSE06's gap, without excitons, local fields, phonons or spin–orbit coupling", "program": "dft", "known_error": "In our tests on 54 crystals with direct gaps over 1.2 eV, it missed the refractive index measured below the gap by 3% on average, while Abbe numbers were about a quarter too high, and absorption near the edge was often only half the measured."}, "notes": ["The onsets share the error of HSE06's gap. In our three tests on gaps that end in an empty f level, HSE06 without spin–orbit coupling lay 0 to 1.1 eV above the measured optical gap.", "The remaining notes are on the crystal's structure and ground state.", "Where empty 5f levels set the gap, that in r²SCAN can be far narrower than a hybrid functional's, and we haven't tested it against measurement.", "With spin–orbit coupling a gap in r²SCAN is usually too narrow, so it needn't be nearer the real one than the gap without."], "caution": "Some of these results are doubtful; see the notes after them.", "values": {"refractive_index_at_long_wavelengths": 2.24, "electronic_permittivity": 5.0, "refractive_index_at_589_nm": 2.33, "refractive_index_at_589_nm_by_polarisation": {"at 38° from c": 2.2, "along b": 2.37, "at 43° from a": 2.43}, "birefringence_at_long_wavelengths": 0.212, "birefringence_at_589_nm": 0.226, "abbe_number": 15, "onset_of_direct_absorption_at_1_per_μm_eV": 3.37, "onset_above_band_gap_eV": 0.28, "onset_of_direct_absorption_at_10_per_μm_eV": 3.65, "direct_absorption_at_589_nm_per_μm": 0, "efficiency_of_an_ideal_solar_cell_0.5_μm_thick_by_direct_absorption_percent": 1.7}, "structure": {"cell": {"a": 4.013, "b": 7.806, "c": 5.765, "beta": 94.57}, "sites": [["Ce", "1a", 0, 0, 0], ["Ac", "2l", 0.5, 0.2523, 0.5], ["U", "1b", 0, 0.5, 0], ["O", "2m", 0.4569, 0, 0.231], ["O", "2n", 0.4404, 0.5, 0.2116], ["O", "4o", 0.0369, 0.2731, 0.7795]], "relaxed_in": "r²SCAN", "starting_structure": "a calculated one from the Alexandria database"}, "ground_state": {"method": "r²SCAN", "program": "dft", "energy_above_hull_meV_per_atom": 39, "magnetic_order": "none"}, "notes_on_the_results": {"notes": ["Every transition is moved up by 1.36 eV, which makes the least direct gap 3.33 eV, as in HSE06. The band gap in HSE06 is 3.09 eV, and without phonons nothing is absorbed between the two.", "The transition across r²SCAN's least direct gap, at Γ, is weak: its Kane energy 2|p|²/m is 0.03 eV, as a mean over polarisations. That is summed over the 2 transitions within about 0.03 eV of the lowest. No transition at that point up to 3.0 eV higher has a mean Kane energy of 1 eV.", "Some polarisation reaches 1 per μm at 3.35 eV, and at 3.60 eV all of them do, a spread of 0.25 eV. The first polarisation lies along b and the last at 16° from c, 90° apart.", "Up to 10 eV, the mean ε₂, smoothed by 0.1 eV, has peaks of 4.5 at 4.1 eV, 3.6 at 6.5 eV and 3.7 at 9.3 eV.", "Sunlight (AM1.5G) offers 1.4 mA/cm² above the band gap of 3.09 eV, of which a film 500 nm thick on a mirror, with no reflection at its front, absorbs 0.7 by direct transitions. With only the radiative loss of a perfect absorber with that gap, a film's efficiency would be 1.7%.", "With an empty 5f shell, the real absorption can begin far under HSE06's gap. UO₃'s begins about 1 eV under it (Wei et al., Chem. Sci. 16, 6744, 2025), and uranyl salts absorb from 2.5 eV (Skrodzki et al., Sci. Rep. 8, 11629, 2018), though our HSE06 gives UO₂F₂ a gap of 5.0 eV. If p, d or f levels of uranium form a band edge, spin–orbit coupling mixes them, which can brighten a weak or forbidden transition, though not one that parity forbids, and can shrink the spread between polarisations. r²SCAN misplaces the f levels of Ce and uranium, so the transitions from or to them are unreliable.", "Spin–orbit coupling, which is left out, narrows the least direct gap by 0.19 eV, and may move the onsets by as much."]}, "run_times": {"this_property": ["HSE06 single point with band energies (12 atoms, 72 k-points, bands at 6 k-points): 7.7 min on 16 vCPUs (Intel Xeon).", "r²SCAN single point with independent-particle optics, 2 runs (12 atoms, 96 k-points): 45 s (1 k-point for the optics, 66 empty bands) and 8.3 min (87 empty bands, k·p interpolation between the k-points) on 4 vCPUs (Intel Xeon).", "Together these used 2.6 vCPU-hours."]}}